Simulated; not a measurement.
{"formula": "BaSn0.2Zr0.8(PO4)2", "space_group": "C2/m", "property": "random alloy", "of": {"alloy": "BaSn1-xZrx(PO4)2", "x": 0.8}, "method": {"name": "r²SCAN on a special quasirandom cell of 120 atoms, at 0 K and without the entropy of mixing; the gap is HSE06's without spin–orbit coupling, self-consistent on one k-point, plus what a dense mesh adds in the end members, and with degenerate band edges averaged", "program": "The DFT code, and icet 4.0 for the arrangement"}, "notes": ["A point with no name holds a band edge of an end member, and in the alloy may lie on a valley's slope.", "In our tests two codes' mixing energies differed by up to 1.3 meV per atom, which here would be 0.10 eV in the interaction parameter.", "The cell holds only 2 Sn atoms, so it is a rough stand-in for a random alloy, above all for the bowing.", "The distances are means over each shared site's 6 nearest atoms.", "Coordinates of k are in the reciprocal axes of the conventional cell."], "caution": "Some of these results are doubtful; see the notes after them.", "structure": {"cell": {"a": 8.486, "b": 5.319, "c": 7.918, "beta": 93.68}, "sites": [["Ba", "2a", 0, 0, 0], [{"Sn": 0.2, "Zr": 0.8}, "2c", 0, 0, 0.5], ["P", "4i", 0.3656, 0, 0.7178], ["O", "4i", 0.232, 0, 0.5783], ["O", "4i", 0.3121, 0, 0.896], ["O", "8j", 0.0316, 0.2637, 0.3093]], "relaxed_in": "r²SCAN", "starting_structure": "one between the relaxed BaSn(PO4)2 and BaZr(PO4)2, both begun in the structure of BaSn(PO4)2, which is a measured one from the Crystallography Open Database"}, "values": {"band_gap_eV": 6.24, "band_gap_with_spin_orbit_eV": 6.24, "gap_type": null, "valence_top_at": "zone-boundary point k = (1, 0, 0)", "conduction_bottom_at": "Γ", "least_direct_gap_eV": 6.28, "gaps_to_the_conduction_edge_at_other_points_eV": {"near k = (0.28, 0, −0.18)": 6.27, "zone-boundary point k = (0, 0, 0.5)": 6.29}, "bowing_at_this_x_eV": -0.67, "end_members_gaps_in_this_structure_eV": {"BaSn(PO4)2": 5.94, "BaZr(PO4)2": 6.17}, "mixing_energy_meV_per_atom": 0.8, "interaction_parameter_eV_per_shared_site": 0.062, "formation_energy_eV_per_atom": -2.981, "density_g_per_cm3": 3.95, "volume_Å3_per_atom": 14.86, "volume_above_vegards_law_percent": -0.1, "mean_nearest_neighbour_distances_Å": {"Sn–O": 2.04, "Zr–O": 2.08}}, "ground_state": {"method": "r²SCAN", "program": "dft", "energy_above_hull_meV_per_atom": 1}, "notes_on_the_results": {"notes": ["The gap lies 0.1 eV above the line between the end members', and may be too wide by about as much, since so small a cell lacks the larger clusters that would narrow it. The bowing is in the same doubt.", "The direct and indirect gaps are too close to tell which is the smaller.", "The structure is the supercell's average, in BaSn(PO4)2's symmetry, and the atoms lie up to 0.19 Å from its sites. A learned potential took the relaxation's first steps, and DFT finished it.", "The formation energy is relative to bcc Ba, grey Sn, ω-Zr (lower in r²SCAN than its usual form), black P (measured enthalpies usually start from red P or else from white P, which lies higher) and O₂ molecules."], "on_the_method": {"known_error": "In our tests on 19 crystals other than halides to which it gave over 6 eV, HSE06 missed the measured gap, mostly an edge of absorption, by 0.65 eV on average, and was usually too narrow."}}, "run_times": {"this_property": ["r²SCAN single point, 3 runs (12 atoms): from 8 s (32 k-points) to 14 s (63 k-points, spin-polarised) on 4 vCPUs (AMD EPYC), summing to 35 s.", "r²SCAN relaxation (12 atoms, 63 k-points, 6 steps): 15 s on 4 vCPUs (AMD EPYC).", "r²SCAN single point with band energies (12 atoms, 63 k-points, bands at 121 k-points): 8 s on 16 vCPUs (AMD EPYC).", "r²SCAN single point with band energies (12 atoms, 63 k-points, bands at 21 k-points): 13 s on 4 vCPUs (AMD EPYC).", "r²SCAN+SOC single point with band energies (12 atoms, 32 k-points, bands at 10 k-points): 7 s on 16 vCPUs (AMD EPYC).", "The learned potential PET-MAD, first guess at the structure, which DFT may not use (12 atoms): 13 s on 4 vCPUs (AMD EPYC).", "r²SCAN single point, 5 runs (12 atoms): from 11 s (80 k-points) to 17 s (240 k-points) on 4 vCPUs (AMD EPYC), summing to 65 s.", "r²SCAN relaxation, 2 runs (12 atoms): 9 s (36 k-points, 7 steps) and 12 s (48 k-points, 5 steps) on 4 vCPUs (AMD EPYC).", "r²SCAN relaxation (120 atoms, 2×2×2 k-mesh, 5 steps): 73 s on 16 vCPUs (AMD EPYC).", "r²SCAN single point with band energies, 2 runs: 8 s (12 atoms, 48 k-points, bands at 106 k-points) and 21 s (120 atoms, 1 k-point, bands at 4 k-points) on 16 vCPUs (AMD EPYC).", "r²SCAN single point with band energies, 4 runs (12 atoms): from 6 s (10 k-points, bands at 4 k-points) to 12 s (48 k-points, bands at 32 k-points) on 4 vCPUs (AMD EPYC), summing to 32 s.", "The learned potential PET-MAD, relaxations of the shaken end members, with the choice of their supercell (120 atoms): 3.6 min on 4 vCPUs (AMD EPYC).", "HSE06 single point with band energies, 4 runs (12 atoms, bands at 4 k-points): from 12 s (30 k-points) to 17 s (10 k-points) on 16 vCPUs (AMD EPYC), summing to 58 s.", "icet and the learned potential PET-MAD, search for a special quasirandom structure, and its relaxation to start DFT from (120 atoms): 2.3 min on 4 vCPUs (AMD EPYC).", "r²SCAN+SOC single point with band energies, 2 runs (12 atoms, 10 k-points, bands at 4 k-points): 13 s each on 4 vCPUs (AMD EPYC).", "HSE06 single point with unfolded bands (120 atoms, 1 k-point, bands at 4 k-points): 24 min on 16 vCPUs (AMD EPYC).", "Together these used 7.8 vCPU-hours.", "Of these, the runs added for a random alloy's supercell (methods run: r²SCAN, a learned potential, HSE06, r²SCAN+SOC) used 7.8 vCPU-hours.", "A calculation may also rest on runs that weren't added for it.", "Its runs, timed or not, include those on its pure end members."]}}